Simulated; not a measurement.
{"formula": "Cs2MgSn3Se8", "space_group": "P2_12_12_1", "property": "relaxed structure and ground state", "method": {"name": "r²SCAN", "program": "dft", "spin_orbit_shift_from": {"band gap": "r²SCAN+SOC", "formation energy": "r²SCAN+SOC"}, "in_general": "The crystal is relaxed with density functional theory in a plane-wave PAW code, using r²SCAN, a meta-GGA functional, with spin. DFT starts from a learned potential's guess (PET-MAD or PET-OMat) where that lies near the starting structure, and from the starting structure too where the guess goes far. A few collinear magnetic orders are tried wherever a moment survives, and the relaxation keeps the starting symmetry unless such an order lowers it. All this is at 0 K, for perfectly ordered crystals, without zero-point energy, spin–orbit coupling, a Hubbard U or long-range dispersion forces."}, "values": {"volume_Å3_per_atom": 35.2, "density_g_per_cm3": 4.31, "formation_energy_eV_per_atom": -0.895, "cohesive_energy_eV_per_atom": 3.26, "band_gap_eV": 1.79, "least_direct_gap_eV": 1.79, "formation_energy_with_spin_orbit_eV_per_atom": -0.893, "band_gap_with_spin_orbit_eV": 1.77, "magnetic_order": "none"}, "structure": {"cell": {"a": 8.019, "b": 13.161, "c": 18.675}, "sites": [["Cs", "4a", 0.2454, 0.1924, 0.1546], ["Cs", "4a", 0.2482, 0.8693, 0.0541], ["Mg", "4a", 0.0179, 0.9991, 0.3477], ["Sn", "4a", 0.0066, 0.481, 0.6518], ["Sn", "4a", 0.233, 0.4355, 0.9842], ["Sn", "4a", 0.2357, 0.4481, 0.3195], ["Se", "4a", 0.0072, 0.1095, 0.9535], ["Se", "4a", 0.0094, 0.1038, 0.7397], ["Se", "4a", 0.0246, 0.8838, 0.2355], ["Se", "4a", 0.0306, 0.8801, 0.4584], ["Se", "4a", 0.2326, 0.6216, 0.155], ["Se", "4a", 0.2392, 0.6243, 0.9482], ["Se", "4a", 0.2442, 0.8687, 0.8507], ["Se", "4a", 0.2422, 0.6367, 0.3565]], "relaxed_in": "r²SCAN", "starting_structure": "a measured one from the Crystallography Open Database", "before_relaxation": {"space_group": "P2_12_12_1", "cell": {"a": 7.905, "b": 12.766, "c": 18.474}, "sites": [["Cs", "4a", 0.2457, 0.1827, 0.1551], ["Cs", "4a", 0.2492, 0.8699, 0.0535], ["Mg", "4a", 0.0204, 0.9972, 0.3473], ["Sn", "4a", 0.0065, 0.482, 0.6519], ["Sn", "4a", 0.2327, 0.4298, 0.9848], ["Sn", "4a", 0.2371, 0.4483, 0.3198], ["Se", "4a", 0.0085, 0.1151, 0.9523], ["Se", "4a", 0.0126, 0.1069, 0.7389], ["Se", "4a", 0.027, 0.8819, 0.2333], ["Se", "4a", 0.0344, 0.8746, 0.458], ["Se", "4a", 0.2313, 0.6232, 0.1569], ["Se", "4a", 0.2395, 0.6228, 0.9497], ["Se", "4a", 0.2435, 0.8651, 0.8513], ["Se", "4a", 0.2442, 0.6418, 0.3559]]}}, "measured": ["Measured at an unlisted temperature: a = 7.905 Å, b = 12.766 Å and c = 18.474 Å (Morris et al., Chemistry of Materials, 2013; COD 4001811). The relaxed volume is 5.7% larger. In the measured cell, the relaxed fractional coordinates put every atom within 0.13 Å of its measured place. One Cs atom's nearest Cs in the measured crystal lies at 4.41 Å, and in the relaxed one those two lie 4.65 Å apart. Either the calculation or the measurement may be at fault, since published coordinates are often much less sure than the cell."], "notes_on_the_results": {"notes": ["Relaxed Cs₂MgSn₃Se₈: space group P2_12_12_1, 56 atoms in the primitive cell, 35.20 Å³ per atom, 4.31 g/cm³", "Neighbours: Cs1 has 9 Se at 3.75 to 4.35 Å [2 more Se at 4.65 to 4.68 Å]. Cs2 has 9 Se at 3.77 to 4.15 Å. Mg has 4 Se (2 at 2.58, 1 at 2.59 and 1 at 2.60 Å) [MgSe₄ tetrahedron, angles 99 to 115°]. Sn1, Sn2 and Sn3 have 4 Se at 2.48 to 2.60 Å [SnSe₄ tetrahedron, angles 96 to 118°]. Se1 and Se6 have 2 Sn at 2.56 to 2.60 Å (84 to 99° apart) and 3 Cs at 3.78 to 4.35 Å. Se2 and Se8 have 2 Sn at 2.55 to 2.60 Å (84 to 97° apart) and 2 Cs at 3.95 to 4.18 Å. Se3 and Se7 have 1 Sn at 2.48 to 2.50 Å, 1 Mg at 2.58 to 2.59 Å and 2 Cs at 3.75 to 3.90 Å. Se4 has 1 Sn at 2.48 Å, 1 Mg at 2.60 Å and 3 Cs (1 at 3.93, 1 at 4.15 and 1 at 4.19 Å). Se5 has 1 Sn at 2.49 Å, 1 Mg at 2.58 Å and 1 Cs at 3.77 Å. The shortest Sn–Sn distance is 3.45 Å and Mg–Sn 3.79 Å.", "Formation energy: −0.895 eV per atom, from bcc Cs (space group Im-3m), hcp Mg (space group P6_3/mmc), grey Sn (space group Fd-3m) and trigonal Se (space group P3_121).", "Magnetism: no moments survive from a start with parallel spins.", "Band gap (r²SCAN): 1.79 eV, direct, at Γ. The valence bands are as high at a point near k = (0, 0.22, 0), to within 0.01 eV. Here k is in the reciprocal axes of the conventional cell.", "Band gap in r²SCAN, with spin–orbit coupling: 1.77 eV, against 1.79 eV without it. With it the gap is direct, or nearly so.", "In r²SCAN the coupling raises the formation energy by 0.002 eV per atom, to −0.893."]}, "run_times": {"this_calculation": ["The learned potential PET-MAD, first guess at the structure, which DFT may not use (56 atoms): 27 s on 4 vCPUs (AMD EPYC).", "r²SCAN single point (56 atoms, 6 k-points, spin-polarised): 52 s on 16 vCPUs (AMD EPYC).", "r²SCAN single point (56 atoms, 4 k-points): 42 s on 4 vCPUs (Intel Xeon).", "r²SCAN relaxation, 3 runs (56 atoms): from 53 s (6 k-points, 6 steps) to 2.5 min (24 k-points, 2 steps) on 16 vCPUs, summing to 4.3 min.", "r²SCAN single point with band energies, 2 runs (56 atoms, 6 k-points): 1.9 min (bands at 17 k-points) and 2.3 min (bands at 28 k-points) on 16 vCPUs.", "r²SCAN+SOC single point with band energies (56 atoms, 4 k-points, bands at 12 k-points): 15 min on 16 vCPUs (Intel Xeon).", "Together these used 6.7 vCPU-hours."]}}